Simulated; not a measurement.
{"formula": "BaAl2O4", "space_group": "P6_322", "property": "point defect", "of": {"defect": "O vacancy", "site": ["O", "2c", "1/3", "2/3", 0.25]}, "method": {"name": "r²SCAN supercell at one k-point, searched from several starting structures in PBEsol, corrected for its size, and set against HSE06's band edges", "program": "VASP 6.6.1, with our DFT code for the band edges and the permittivity, and pydefect 0.10.1 for the correction", "known_error": "Seven anion vacancies' levels were 0.6 eV from measured ones on average; formation energies were 0.5 eV off for Schottky and Frenkel pairs, nearly all in halides, and a like calculation of neutral oxygen vacancies was 0.8 eV off."}, "notes": ["The remaining notes are on the crystal's structure and ground state.", "The gap in r²SCAN is typically 20 to 30% too narrow, by our tests."], "caution": "Some of these results are doubtful; see the notes after them.", "values": {"host_band_gap_eV": 5.61, "stable_charges": [2, 1, 0], "further_charges_may_be_stable": true, "transition_levels": [{"charges": "+2/+1", "above_valence_band_eV": 2.72, "below_conduction_band_eV": 2.89}, {"charges": "+1/0", "above_valence_band_eV": 3.25, "below_conduction_band_eV": 2.36}], "formation_energy_with_fermi_level_at_valence_band_top_eV": {"+2": -5.11, "+1": -2.39, "0": 0.86}, "formation_energy_with_fermi_level_in_mid_gap_eV": 0.41, "growth_for_these_energies": {"favours_the_defect": "most", "chemical_potentials_from_elements_at_0_K_eV": {"O": -5.59}, "in_equilibrium_with": ["solid BaAl₄ from the Materials Project", "solid Ba₂₁Al₄₀ from the Materials Project"]}, "opposite_growth": {"chemical_potentials_from_elements_at_0_K_eV": {"O": -1.1}, "in_equilibrium_with": ["O₂ gas at 1000 K and 1 bar"], "adds_to_formation_energy_eV": 4.49}, "unpaired_electrons": {"+2": 0, "+1": 1, "0": 0}, "capture_of_a_carrier": {"charge_before": 2, "captures": "electron", "zero_phonon_line_eV": 2.89, "relaxation_energy_eV": 1.87, "mean_phonon_energy_meV": 34, "huang_rhys_factor": 54.4, "classical_barrier_to_nonradiative_capture_eV": 0.14, "emission_peak_if_radiative_eV": 1.02, "emission_width_at_300_K_eV": 0.78}}, "structure": {"cell": {"a": 5.204, "c": 8.895}, "sites": [["Ba", "2b", 0, 0, 0.25], ["Al", "4f", "1/3", "2/3", 0.0541], ["O", "2c", "1/3", "2/3", 0.25], ["O", "6g", 0.6464, 0, 0]], "relaxed_in": "r²SCAN", "starting_structure": "a calculated one from the Materials Project"}, "ground_state": {"method": "r²SCAN", "program": "our DFT code", "energy_above_hull_meV_per_atom": 0, "magnetic_order": "none"}, "notes_on_the_results": {"notes": ["The perfect crystal gains by a distortion that a defect or a carrier set off in another calculation, so it is probably unstable at 0 K, and these numbers are for the undistorted form.", "Charges from +2 to 0 were calculated, in a supercell of 56 atoms whose images lie 10.3 Å apart. There, at one mean-value k-point, away from Γ, VASP relaxed nine defect structures with PBEsol, and then, with r²SCAN, the best at each charge that the defect held. A relaxation stops, often at its first step in the second functional, once it is predicted to gain under 4 meV more in the first or 8 meV in the second, and that gain is counted. One that runs out of steps may have up to 50 meV left. The size correction (after Kumagai and Oba) uses a static permittivity of 11.9 to 13.0 by axis. Of three sites it is on the one that is lowest at a charge of +2, by 0.10 and 0.18 eV in PBEsol. Its other charges were started only there, and on another site its levels may differ. Of the five sites that O has, only three were calculated.", "Aligned by the mean electrostatic potential, HSE06's valence-band top lies 0.80 eV below r²SCAN's, and its conduction-band bottom 0.28 eV above r²SCAN's, whose gap is 4.52 eV with the supercell's settings. Unless it is said below, a deep level stays put while those edges move, so its depth changes by that edge's shift.", "At a charge of +2, its 2 nearest Al (at first 1.74 Å away) move about 0.25 Å outwards. At a charge of +1, with one unpaired electron and 88% of the atoms' spin on two Al and six O, its 2 nearest Al (at first 1.74 Å away) move about 0.1 Å inwards. At a charge of 0, its 2 nearest Al (at first 1.74 Å away) move about 0.3 Å inwards.", "At a charge of +2 the defect can capture an electron from the conduction-band bottom, which frees 2.89 eV. The atoms then move, by 3.1 amu^½ Å in mass-weighted distance, and give 1.87 eV to phonons, so the emission peaks at 1.02 eV. Of that relaxation, 0.62 eV is the correction for the cell's size, mostly for the ions' polarisation beyond it. The motion and its forces are only those within the cell. By the forces that set off that motion, the phonons' mean energy is 34 meV, and so the Huang–Rhys factor is 54. That makes the band 0.60 eV wide at half its height in the cold, and 0.78 eV at 300 K. The two states' parabolas cross 0.14 eV up, which is the classical barrier to capture without light. Any error in HSE06's gap passes into these energies. Stiff modes rule the phonons' mean energy, so the Huang–Rhys factor is a lower bound. In our tests in GaN, this method's emission peaks were 0.15 to 0.9 eV too low.", "No run was made at a negative charge, since the search stops where PBEsol shows no level of the defect's own for more electrons, so such a state isn't ruled out.", "O₂ is taken as no richer than at 1000 K and 1 bar, and all else is at 0 K. With the Fermi level less than 2.55 eV above the valence-band top its energy is below zero, so it would form until it had pushed the Fermi level back.", "HSE06 often makes so wide a gap too narrow, by a few tenths of an eV or, in the widest, by over 2 eV, so levels may lie further from one edge or both than is given, and one just inside the true gap may be missed. The edges' error also passes into the formation energies of charged states, and of those with a shallow or localised carrier.", "Another form of this crystal is 4 meV per atom lower, so this one may be unstable to a distortion that this supercell can't hold.", "The remaining notes are on the crystal's structure and ground state.", "The crystal's relaxation began in space group C2 with 14 atoms in the primitive cell, and ended within 0.03 Å of the higher symmetry of space group P6_322."]}, "run_times": {"this_property": ["Our DFT code, r²SCAN single point, 2 runs (14 atoms): 10 s (50 k-points) and 25 s (180 k-points) on 4 vCPUs (AMD EPYC).", "Our DFT code, HSE06 single point with band energies (14 atoms, 24 k-points, bands at 4 k-points): 44 s on 16 vCPUs (AMD EPYC).", "Our DFT code, r²SCAN single point with band energies (14 atoms, 108 k-points, bands at 4 k-points): 19 s on 4 vCPUs (AMD EPYC).", "Our DFT code, r²SCAN DFPT Γ-point phonons, permittivity and Born charges with their ground state (14 atoms, 50 k-points, further k-points of its own for the field's response): 41 s on 16 vCPUs (AMD EPYC).", "pydefect, finite-size charge corrections, 10 runs: 2 to 3 s each on 4 vCPUs, summing to 22 s.", "Its runs, timed or not, include those on the perfect crystal, and any on an element, but not those behind its hull of competing phases."]}}